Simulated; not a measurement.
{"formula": "MoS2", "space_group": "P-3m1", "property": "shifts of the vibrations at Γ with pressure", "method": {"name": "harmonic modes at Γ, from force constants by displacements in r²SCAN+rVV10, in cells with 2% less and more volume, with the shape and atoms relaxed", "program": "The DFT code, with our own scripts for the modes and their slopes", "known_error": "In our only test on a metal, Sb, the slope was nearly twice the measured one, while in 14 insulators without moments, half of 62 measured slopes, all under 10 cm⁻¹ per GPa, were met within 0.4."}, "notes": ["A Grüneisen parameter is −d ln ν/d ln V, and a slope is that times the frequency over the bulk modulus, both at zero pressure and 0 K.", "In our tests on 20 non-magnetic metals in r²SCAN, 1.5 times the k-points along each axis changed the highest line's Grüneisen parameter by 3% or less in 18, and by 10 and 14% in the other two.", "In our tests, two codes' Grüneisen parameters differed by up to 0.15 for lines above 170 cm⁻¹, and mostly by up to 0.4 for those from 90 to 150, and none under 90 was compared.", "The k-points can move a metal's low modes far: in our tests a denser mesh raised one by half in one metal, and made a large imaginary one real in another."], "caution": "Some of these results are doubtful; see the notes after them.", "structure": {"cell": {"a": 3.219, "c": 5.971}, "sites": [["Mo", "1a", 0, 0, 0], ["S", "2d", "1/3", "2/3", 0.259]], "relaxed_in": "r²SCAN+rVV10", "starting_structure": "a calculated one from the Open Quantum Materials Database"}, "values": {"highest_mode_slope_cm-1_per_GPa": 2.0, "highest_mode_gruneisen_parameter": 0.2, "least_gruneisen_parameter_of_modes_from_50_cm-1": 0.2, "modes": [{"frequency_cm-1": 204, "symmetry": "Eu", "allowed_in": "infrared", "gruneisen_parameter": 0.92, "slope_cm-1_per_GPa": 4.7, "kinetic_energy_and_motion": "S 60%, Mo 40%"}, {"frequency_cm-1": 268, "symmetry": "Eg", "allowed_in": "Raman", "gruneisen_parameter": 0.41, "slope_cm-1_per_GPa": 2.7, "kinetic_energy_and_motion": "S 100%"}, {"frequency_cm-1": 379, "symmetry": "A1g", "allowed_in": "Raman", "gruneisen_parameter": 0.6, "slope_cm-1_per_GPa": 5.6, "kinetic_energy_and_motion": "S 100%"}, {"frequency_cm-1": 401, "symmetry": "A2u", "allowed_in": "infrared", "gruneisen_parameter": 0.2, "slope_cm-1_per_GPa": 2.0, "kinetic_energy_and_motion": "S 60%, Mo 40%; stretches Mo–S"}], "bulk_modulus_GPa": 40, "percent_change_of_axes_for_1_percent_of_volume": {"a": 0.08, "c": 0.83}}, "measured": ["Measured on MoS2 (P63/mmc): bulk modulus 53.4 GPa."], "ground_state": {"method": "r²SCAN+rVV10", "program": "dft", "energy_above_hull_meV_per_atom": 293, "magnetic_order": "none"}, "notes_on_the_results": {"notes": ["If it's really a metal, free electrons largely hide the infrared lines.", "Its harmonic spectrum, by frozen waves, has a mode of 260i cm⁻¹ at M, so the crystal may distort at 0 K, and all of this is for the undistorted structure.", "The remaining notes are on the crystal's structure and ground state.", "The crystal lies 293 meV per atom above another structure of this formula, a measured one (COD 1531960) in space group P6_3/mmc."]}, "run_times": {"this_property": ["r²SCAN+rVV10 relaxation in a fixed cell, 7 runs (3 atoms, 4,356 k-points): from 6 s (1 step) to 16 s (3 steps) on 16 vCPUs (Intel Xeon), summing to 78 s.", "r²SCAN+rVV10 finite-difference Γ-point phonons with their ground state, 3 runs (3 atoms, 4,400 k-points): 54 to 99 s each on 16 vCPUs (Intel Xeon), summing to 3.9 min.", "Together these used 84 vCPU-minutes."]}}